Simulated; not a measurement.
{"formula": "RbAuUSe2S", "space_group": "C2/m", "property": "a calculation that gave no result", "of": {"calculation": "an absorption spectrum", "settings": {"gap": "HSE06", "wavelength": 589, "thickness": 500}}, "method": {"name": "an absorption spectrum, for the crystal as relaxed in r²SCAN+rVV10", "program": "dft"}, "notes": ["The remaining notes are on the crystal's structure and ground state.", "A partly filled 5f shell has several states in r²SCAN, and a calculation can end in one that is up to 0.1 eV per atom above the lowest, with another gap and another ranking of the magnetic orders.", "The ground state's moments on uranium are the spins alone, without the orbital moments that spin–orbit coupling brings. The real moments on uranium, and their order, may be quite different, or they may vanish.", "With moments on an open 5f shell, the gap in r²SCAN+rVV10 was typically one to two thirds of HSE06's in our tests, both without spin–orbit coupling, which may narrow them.", "With spin–orbit coupling a gap in r²SCAN+rVV10 is usually too narrow, so it needn't be nearer the real one than the gap without.", "r²SCAN+rVV10 can choose the wrong magnetic order, or give one to a crystal that really has none."], "caution": "The crystal's structure or ground state is in some doubt; see the notes after the results.", "structure": {"cell": {"a": 14.837, "b": 4.139, "c": 10.683, "beta": 90.75}, "sites": [["Rb", "4i", 0.2495, 0, 0.2671], ["Au", "4i", 0.4535, 0, 0.75], ["U", "2a", 0, 0, 0], ["U", "2c", 0, 0, 0.5], ["Se", "4i", 0.0689, 0, 0.7504], ["Se", "4i", 0.368, 0, 0.9537], ["S", "4i", 0.3818, 0, 0.542]], "relaxed_in": "r²SCAN+rVV10", "starting_structure": "a calculated one from the Open Quantum Materials Database"}, "ground_state": {"method": "r²SCAN+rVV10", "program": "dft", "energy_above_hull_meV_per_atom": 6, "magnetic_order": "antiferromagnetic"}, "notes_on_the_results": {"notes": ["The electrons settled in another state when the spectrum was calculated.", "The remaining notes are on the crystal's structure and ground state.", "In its magnetic order, a distortion shifts atoms by up to 0.02 Å, which is averaged out in the structure that is given.", "The ground state's band edges weren't searched for again with spin–orbit coupling, so its gap with that may be too wide."]}, "run_times": {"this_calculation": ["r²SCAN+rVV10 single point with independent-particle optics, with its SCF unconverged, 3 runs (48 atoms, 40 k-points, spin-polarised): from 34 min (1 k-point for the optics, 169 empty bands) to 2.3 h (329 empty bands) on 16 vCPUs, summing to 4.6 h.", "r²SCAN+rVV10 single point with independent-particle optics (48 atoms, 40 k-points, 1 k-point for the optics, 169 empty bands, spin-polarised): 2.3 h on 32 vCPUs (Intel Xeon).", "Together these used 148 vCPU-hours."]}}